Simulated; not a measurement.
{"formula": "YNiGe2", "space_group": "Immm", "property": "electric field gradients and quadrupole couplings", "method": {"name": "r²SCAN", "program": "our DFT code", "known_error": "In our tests on 74 crystals, 83 quadrupole couplings of various elements lay typically 10% from the measured ones, and within 25% four times in five, though small ones can be far off."}, "notes": ["The gradients are for atoms at rest. Vzz is the tensor's principal value of largest size. A coupling is the size of eQVzz/h, for the isotope's tabulated quadrupole moment Q (Stone, IAEA, INDC(NDS)-0833, 2021). A site's number counts its element's sites in the structure's order.", "The gradient at Ni is less sure than the known error says. In our repeats of gradients over 0.3 × 10²¹ V/m² that passed our other checks, our DFT code's and VASP's sizes differed by over a quarter at 17 of 48 sites of Ni and 12 of 44 of Ir, against 4% of all others."], "caution": "Some of these results are doubtful; see the notes after them.", "structure": {"cell": {"a": 4.154, "b": 8.466, "c": 15.918}, "sites": [["Y", "4g", 0, 0.2417, 0], ["Y", "4i", 0, 0, 0.2042], ["Ni", "8l", 0, 0.2492, 0.3515], ["Ge", "4i", 0, 0, 0.4207], ["Ge", "4j", 0.5, 0, 0.0768], ["Ge", "8l", 0, 0.3424, 0.196]], "relaxed_in": "r²SCAN", "starting_structure": "a guess, made by putting other elements into another crystal's structure, and relaxing or resizing it with learned potentials"}, "values": {"sites": {"Y1": {"Vzz_1e21_V_per_m2": 2.68, "asymmetry": 0.9}, "Y2": {"Vzz_1e21_V_per_m2": -1.86, "asymmetry": 0.12}, "Ni": {"Vzz_1e21_V_per_m2": 2.36, "asymmetry": 1.0, "isotope": "61Ni", "quadrupole_coupling_size_MHz": 9.25, "highest_NQR_line_MHz": 5.33}, "Ge1": {"Vzz_1e21_V_per_m2": -12.4, "asymmetry": 0.0, "Vzz_axis": "along b", "isotope": "73Ge", "quadrupole_coupling_size_MHz": 58.8, "highest_NQR_line_MHz": 9.81}, "Ge2": {"Vzz_1e21_V_per_m2": 4.64, "asymmetry": 0.55, "Vzz_axis": "along c (towards a neighbouring Ge)", "isotope": "73Ge", "quadrupole_coupling_size_MHz": 22.0, "highest_NQR_line_MHz": 3.57}, "Ge3": {"Vzz_1e21_V_per_m2": 12.5, "asymmetry": 0.1, "Vzz_axis": "at 90° to its shortest bond (to Ni)", "isotope": "73Ge", "quadrupole_coupling_size_MHz": 59.3, "highest_NQR_line_MHz": 9.88}}}, "ground_state": {"method": "r²SCAN", "program": "our DFT code", "energy_above_hull_meV_per_atom": 14, "magnetic_order": "none"}, "notes_on_the_results": {"notes": ["By Löwdin's projections, Ge1's p orbital along the axis of Vzz holds 1.12 electrons, and the two across it 0.89 each on average; Ge2's p orbital along the axis of Vzz holds 0.94 electrons, and the two across it 1.13 each on average; Ge3's p orbital along the axis of Vzz holds 0.84 electrons, and the two across it 1.04 each on average. These counts move charge from anions to cations, so they compare only between sites with like neighbours, and to about 0.03 electron. In our tests such counts followed large changes of a gradient, but not always those of about 10%.", "At Y1, Y2 and Ni, a coarser mesh of k-points may change the gradient by up to a quarter, or by 0.04 × 10²¹ V/m² where it is small.", "Where the asymmetry is near 1, Vzz's sign and axis say little.", "The remaining notes are on the crystal's structure and ground state.", "The crystal lies 14 meV per atom above another structure of this formula, one from the Materials Project in space group Cmcm."]}, "run_times": {"this_property": ["Our DFT code, r²SCAN single point with electric field gradients, 2 runs (16 atoms): 22 s (384 k-points) and 31 s (640 k-points) on 16 vCPUs (Intel Xeon).", "Our DFT code, r²SCAN single point (16 atoms, 384 k-points): 25 s on 16 vCPUs (Intel Xeon).", "Together these used 21 vCPU-minutes."]}}